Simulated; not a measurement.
{"formula": "CoAl", "space_group": "Pm-3m", "property": "magnetocrystalline anisotropy and orbital moments", "method": {"name": "r²SCAN with spin–orbit coupling, in the projected form, by second variation, summed by tetrahedra", "program": "dft", "known_error": "On 20 ferromagnetic metals in our tests, given their measured structures and orders, it had the measured easy direction for 16 and the anisotropy constant within a factor of two for 10, but another order can reverse its sign. r²SCAN has no unique form for spins that can tilt. On 60 random magnets with small cells, in the DFT code but with smearing, older PAW data and coarser k-meshes, the spin–orbit part in its multicollinear form, which we trust less, differed from the projected form's by a median of 21%, and had the other sign for 6. In the projected form, second variation came within 10% of self-consistent runs for 56 of the 58 of those that had both."}, "notes": ["The anisotropy is for 0 K, and includes the dipolar energy. We haven't tested the orbital moments against measurements.", "The remaining notes are on the crystal's structure and ground state.", "r²SCAN can give a metal moments that are too large, or that the real one lacks, and can choose the wrong order."], "caution": "The crystal's structure or ground state is in some doubt; see the notes after the results.", "values": {"anisotropy_constant_MJ_per_m3": 0.11, "anisotropy_energy_meV_per_magnetic_atom": 0.015, "easy_axis": "a", "direction_is_clear_of_the_k_point_error": true, "orbital_moments_μB": {"spins along a": {"Co": 0.02}, "spins along b": {"Co": 0.027}}}, "structure": {"cell": {"a": 2.834}, "sites": [["Co", "1a", 0, 0, 0], ["Al", "1b", 0.5, 0.5, 0.5]], "relaxed_in": "r²SCAN", "starting_structure": "a calculated one from the Materials Project"}, "ground_state": {"method": "r²SCAN", "program": "dft", "energy_above_hull_meV_per_atom": 0, "magnetic_order": "antiferromagnetic"}, "notes_on_the_results": {"notes": ["In the calculated order, spins are opposed in 2/3 of the Co–Co pairs at 2.83 Å and in 2/3 at 4.01 Å. The real crystal's pattern can be another.", "Spin–orbit coupling is added to the collinear state by second variation. In r²SCAN the spin moments within atomic spheres are Co ±0.63 μB.", "The easy axis is a. Spins at right angles to it, along b, cost 0.0149 meV per magnetic atom more, so K = 0.105 MJ/m³, to within about 0.004 from the k-points and how they are summed. The order has less symmetry than the crystal, and this is for the domain whose spins are reversed by the shortest step along b and kept by that along a.", "In meV per magnetic atom, the energy along b less that along a is made of +0.0123 from spin–orbit coupling in second variation with smearing, −0.0001 from removing the smearing and +0.0027 from the dipolar fields between the atoms (without a sample's shape). Half the change in each element's spin–orbit energy is Co +0.0123, Al +0.0000. That splits what two elements cause together equally between them, and would add up to the first part if second order were exact.", "Orbital moments are means over a site's atoms, projected on orthogonalised (Löwdin) atomic orbitals, in second variation, and positive where parallel to the atom's spin.", "The dipolar part is summed over the spin density of the run without spin–orbit coupling. It leaves out each atom's field on itself, taking an atom to be all the points that lie nearest to it. With touching spheres as the atoms, it would be +0.0021 meV per magnetic atom, in place of +0.0027.", "In its projected form, r²SCAN sees the spin density only along the direction that is being tested, so a tilt of the spins away from that direction has no exchange field.", "The finest k-mesh has 8,192 points. The directions' energies are summed on it by tetrahedra, which have no smearing but converge more slowly with the k-mesh. The density, the spin and orbital moments and the elements' shares have a Gaussian smearing of 0.1 eV. The PAW data and the cutoff, of 561 eV, are the defaults of the DFT code.", "The remaining notes are on the crystal's structure and ground state.", "In its magnetic order, a distortion strains the crystal by up to 1.7%, which is averaged out in the structure that is given."]}, "run_times": {"this_property": ["r²SCAN single point (4 atoms, 1,024 k-points, spin-polarised): 8 s on 4 vCPUs (Intel Xeon).", "NumPy and SciPy, dipolar sum over the spin density: 1 s on 4 vCPUs (Intel Xeon).", "r²SCAN single point with force-theorem magnetic anisotropy, continued from the converged state (4 atoms, 1,024 k-points, 8,192-point k-mesh for the non-self-consistent bands, spin-polarised): 65 s on 4 vCPUs (Intel Xeon).", "Together these used 4.9 vCPU-minutes."]}}